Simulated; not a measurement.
{"formula": "ErZrSb", "space_group": "I4/mmm", "property": "plasma frequency and Fermi velocity", "method": {"name": "r²SCAN", "program": "Our DFT code and BoltzTraP2 26.3.1", "known_error": "In our tests on 28 metals, its plasma frequencies missed the measured ones by 13% in the median and were mostly too high, most of all in the magnets Fe and FeSn, at 1.7 and 2.6 times the measured."}, "notes": ["BoltzTraP2 interpolated the bands from 157 irreducible k-points. The sums over the Fermi surface are at 300 K, without spin–orbit coupling. The plasma frequency is Drude's, unscreened. All electrons are taken to have one mean free path λ, which isn't calculated. Correlations that make electrons heavier are left out.", "These are the figures of the magnetic order that is given, and can change much with that order.", "The remaining notes are on the crystal's structure and ground state.", "Er is calculated as trivalent, with its 4f electrons held in the core, so their moment and levels are left out. Its PAW file is pslibrary's, regenerated with an added f projector that was set by agreement with VASP.", "The ground state's values with spin–orbit coupling are our DFT code's without it, plus the changes that VASP finds in r²SCAN, since our DFT code can't add it with our PAW files that hold 4f electrons in the core."], "caution": "The crystal's structure or ground state is in some doubt; see the notes after the results.", "structure": {"cell": {"a": 4.252, "c": 16.484}, "sites": [["Er", "4e", 0, 0, 0.1761], ["Zr", "4c", 0, 0.5, 0], ["Sb", "4e", 0, 0, 0.3655]], "relaxed_in": "r²SCAN", "starting_structure": "a calculated one from the Materials Project"}, "values": {"plasma_frequency_eV": 3.28, "rms_fermi_velocity_1e5_m_per_s": 3.3, "resistivity_times_mean_free_path_1e-16_ohm_m2": 17.1, "lowest_plasma_frequency_eV": 2.73, "highest_plasma_frequency_eV": 3.52, "resistivity_times_mean_free_path_along_best_axis_1e-16_ohm_m2": 14.9, "resistivity_times_mean_free_path_along_worst_axis_1e-16_ohm_m2": 24.2, "spin_polarisation_of_current_percent": 15}, "ground_state": {"method": "r²SCAN", "program": "our DFT code", "energy_above_hull_meV_per_atom": 0, "magnetic_order_without_4f_moments": "ferromagnetic", "kind_of_order_is_decided_in_this_method": false}, "notes_on_the_results": {"notes": ["The plasma frequency is 3.52 eV in the ab plane and 2.73 along c, with a root mean square of 3.28.", "The resistivity times λ is 14.9 × 10⁻¹⁶ Ω m² in the ab plane and 24.2 along c, with a harmonic mean of 17.1.", "The mean plasma frequency is 2.49 eV for the majority spin and 2.13 eV for the minority spin, which add in squares. In these sums the two spins have 0.38 and 0.55 states per eV and atom, with root-mean-square velocities of 3.91 and 2.80 × 10⁵ m/s. With one relaxation time, the current's spin polarisation is 15%, in favour of the majority spin.", "The remaining notes are on the crystal's structure and ground state.", "The magnetic order is undecided, since the lowest states are too close to rank with confidence. DFT often gives a metal weak moments, outside its 4f shells, that the real one lacks, so this one's may not be real."]}, "run_times": {"this_property": ["Our DFT code, r²SCAN single point with band energies, 3 runs (6 atoms, 576 k-points, spin-polarised): from 11 s (bands at 60 k-points) to 14 s (bands at 157 k-points) on 16 vCPUs (AMD EPYC), summing to 37 s.", "BoltzTraP2, band interpolation and Boltzmann transport, 2 runs (6 atoms): 6 s (9 bands, 60 irreducible k-points) and 6 s (10 bands, 157 irreducible k-points) on 4 vCPUs (AMD EPYC).", "Together these used 11 vCPU-minutes."]}}